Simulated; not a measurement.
{"formula": "TlZrTaO6", "space_group": "P4_2nm", "property": "relaxed structure and formation energy", "method": {"name": "r²SCAN", "program": "our DFT code", "known_error": "On oxides and halides in our tests, it missed measured formation enthalpies by 0.07 eV per atom and volumes by 1% on average. Its competing phases and elements may have used any of our builds. Put on one zero, their energies agreed within 0.13 meV per atom in nine of ten, but about one magnetic run in fifty ended in another state."}, "notes": ["A learned potential took the relaxation's first steps, and DFT finished it. No distortion of lower symmetry was looked for, except any that an order of spins or orbitals brings, so the crystal may be unstable against one.", "The values with spin–orbit coupling rest on a further run, with no atom moved. All the others leave it out. In our tests on six compounds, our DFT code and VASP differed by 0.01 eV per atom on average in the coupling's effect on the formation energy.", "The hull is built from a list of measured and predicted phases of these elements, in the same method. Most of those were relaxed by a learned potential and then loosely by DFT, which in a few left the potential's cell as it was.", "In our tests the cohesive energies of 22 transition metals missed by 0.4 eV per atom on average, and a compound carries its elements' errors in proportion.", "Without spin–orbit coupling, which lowers free atoms of Tl, Pb, Bi and Po, the cohesive energy is too high.", "A label such as O1 counts that element's sites, in the structure's order.", "The formation energy is relative to hcp Tl, ω-Zr (lower in r²SCAN than its usual form), bcc Ta and O₂ molecules.", "Our list of phases has no other structure of this formula, so none was compared.", "The gap in r²SCAN is typically 20 to 30% too narrow, by our tests."], "structure": {"cell": {"a": 4.898, "c": 9.749}, "sites": [["Tl", "2a", 0, 0, 0], ["Zr", "2a", 0, 0, 0.3309], ["Ta", "2a", 0, 0, 0.666], ["O", "4c", 0.1815, 0.1815, 0.5064], ["O", "4c", 0.1994, 0.1994, 0.8129], ["O", "4c", 0.2133, 0.2133, 0.1775]], "relaxed_in": "r²SCAN", "before_relaxation": {"source": "a calculated one from the Alexandria database", "space_group": "P4_2nm", "cell": {"a": 4.966, "c": 9.829}, "sites": [["Tl", "2a", 0, 0, 0], ["Zr", "2a", 0, 0, 0.3306], ["Ta", "2a", 0, 0, 0.666], ["O", "4c", 0.1806, 0.1806, 0.507], ["O", "4c", 0.1994, 0.1994, 0.8124], ["O", "4c", 0.2142, 0.2142, 0.1783]]}}, "values": {"formation_energy_eV_per_atom": -2.628, "energy_above_hull_meV_per_atom": 57, "cohesive_energy_eV_per_atom": 6.27, "band_gap_eV": 2.26, "gap_is_direct": true, "least_direct_gap_eV": 2.26, "density_g_per_cm3": 8.13, "volume_Å3_per_atom": 12.99, "magnetic_order": "none", "formation_energy_with_spin_orbit_eV_per_atom": -2.614, "band_gap_with_spin_orbit_eV": 2.28, "least_direct_gap_with_spin_orbit_eV": 2.28, "dimensions_of_bonding": 3, "is_polar": true, "nearest_neighbours_Å": {"Ta–O": 1.99, "Zr–O": 2.09, "Tl–O": 2.21}, "neighbours": {"Tl": "6 O (2 at 2.21, 2 at 2.28 and 2 at 2.29 Å) [TlO₆ octahedron, angles 74 to 102°]", "Zr": "6 O (2 at 2.09, 2 at 2.10 and 2 at 2.12 Å) [ZrO₆ octahedron, angles 73 to 99°]", "Ta": "6 O (4 at 1.99 and 2 at 2.00 Å) [TaO₆ octahedron, angles 78 to 97°]", "O1": "1 Ta at 2.00 Å, 1 Zr at 2.12 Å and 1 Tl at 2.21 Å", "O2": "1 Ta at 1.99 Å, 1 Zr at 2.09 Å and 1 Tl at 2.29 Å", "O3": "1 Ta at 1.99 Å, 1 Zr at 2.10 Å and 1 Tl at 2.28 Å"}, "shortest_distances_of_other_pairs_Å": {"Tl–Zr": 3.23, "Tl–Ta": 3.26, "Zr–Ta": 3.27}, "lowest_mixture_of_other_formulas": [{"formula": "TlTaO4", "space_group": "P2/c", "share_of_atoms": 0.667, "formation_energy_eV_per_atom": -2.156, "structure_is_by_analogy": true}, {"formula": "ZrO2", "space_group": "P2_1/c", "share_of_atoms": 0.333, "formation_energy_eV_per_atom": -3.742, "structure_is_from": "the Materials Project"}], "energy_above_that_mixture_meV_per_atom": 57}, "notes_on_the_results": {"notes": ["Through its 6 O, Tl shares edges with 1 Zr and 1 Ta, and corners with 4 Zr and 4 Ta. Through its 6 O, Zr shares edges with 1 Tl and 1 Ta, and corners with 4 Tl and 4 Ta. Through its 6 O, Ta shares edges with 1 Tl and 1 Zr, and corners with 4 Tl and 4 Zr.", "No moments survive from a start with parallel spins.", "The band gap is direct, at Γ."]}, "run_times": {"relaxation_and_ground_state": ["The learned potential PET-MAD, first guess at the structure, which DFT may not use (18 atoms): 10 s on 4 vCPUs (AMD EPYC).", "Our DFT code, r²SCAN single point, 3 runs (18 atoms): from 12 s (32 k-points) to 49 s (75 k-points, spin-polarised) on 4 vCPUs (Intel Xeon), summing to 92 s.", "Our DFT code, r²SCAN relaxation (18 atoms, 75 k-points, 5 steps): 27 s on 4 vCPUs (Intel Xeon).", "Our DFT code, r²SCAN single point with band energies, 2 runs (18 atoms, 75 k-points): 26 s (bands at 45 k-points) and 28 s (bands at 3 k-points) on 4 vCPUs (Intel Xeon).", "Our DFT code, r²SCAN+SOC single point with band energies (18 atoms, 32 k-points, bands at 10 k-points): 16 s on 16 vCPUs (Intel Xeon).", "Together these used 16 vCPU-minutes."]}}